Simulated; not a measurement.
{"formula": "Sc5Mn2C7", "space_group": "Cmmm", "property": "magnetic moments under pressure", "method": {"name": "r²SCAN, from cells of slightly less and more volume with the shape and atoms relaxed, at 0 K", "program": "dft", "known_error": "In our tests of r²SCAN on three strongly magnetic metals, the net moment's fall with pressure was within 12% of the measured one in two of them, but three times too small in YFe₂, and in 29 crystals whose d ln m/d ln V was 1 or more, another meta-GGA found no magnetic order in half, and typically differed by a factor of two in the rest."}, "notes": ["The remaining notes are on the crystal's structure and ground state.", "r²SCAN can give a metal moments that are too large, or that the real one lacks, and can choose the wrong order."], "structure": {"cell": {"a": 7.55, "b": 13.481, "c": 3.241}, "sites": [["Sc", "2a", 0, 0, 0], ["Sc", "8q", 0.213, 0.3688, 0.5], ["Mn", "4i", 0, 0.2116, 0], ["C", "2b", 0.5, 0, 0], ["C", "4e", 0.25, 0.25, 0], ["C", "4g", 0.3228, 0, 0], ["C", "4j", 0, 0.1225, 0.5]], "relaxed_in": "r²SCAN", "starting_structure": "a guess, made by putting other elements into another crystal's structure, and relaxing or resizing it with learned potentials"}, "values": {"log_moment_slope_with_log_volume": 3.4, "hydrostatic_bulk_modulus_GPa": 128}, "ground_state": {"method": "r²SCAN", "program": "dft", "energy_above_hull_meV_per_atom": 19, "magnetic_order": "antiferromagnetic"}, "notes_on_the_results": {"notes": ["With 2% less and more volume (steps of 0.02 in ln V), and the shape and atoms relaxed, in the same magnetic order, the pressure changes by +2.65 and −2.46 GPa, which is a bulk modulus of 128 GPa. Each 1% of volume changes a by 0.37%, b by 0.28% and c by 0.34%.", "The integral of the spin density's size, which is 0.41 μB per atom, changes by −7.08% when squeezed and by +6.51% when stretched, so d ln m/d ln V is 3.40."]}, "run_times": {"this_property": ["r²SCAN relaxation in a fixed cell, 6 runs (14 atoms, 512 k-points, spin-polarised): from 23 s (3 steps) to 75 s (5 steps) on 16 vCPUs, summing to 5.3 min."]}}